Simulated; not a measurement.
{"formula": "MnZn2H5", "space_group": "Imm2", "property": "effective masses", "method": {"name": "r²SCAN without spin–orbit coupling or phonons, as the bare bands' conductivity masses, averaged over each edge's carriers at 300 K", "program": "The DFT code and BoltzTraP2 26.3.1", "known_error": "We have no test on the edges of a gap that may lie between d levels, whose masses depend strongly on the functional."}, "notes": ["A carrier's mass is the harmonic mean over directions.", "The distance to the next band is the least at one k-point, among the states within 0.1 eV of the edge.", "Coordinates of k are in the reciprocal axes of the conventional cell."], "caution": "Some of these results are doubtful; see the notes after them.", "structure": {"cell": {"a": 3.193, "b": 6.461, "c": 6.147}, "sites": [["Mn", "2a", 0, 0, 0], ["Zn", "4d", 0, 0.2821, 0.2857], ["H", "2a", 0, 0, 0.2684], ["H", "2a", 0, 0, 0.7358], ["H", "2b", 0, 0.5, 0.5861], ["H", "4d", 0, 0.254, 0.9865]], "relaxed_in": "r²SCAN", "starting_structure": "a calculated one from the Alexandria database"}, "values": {"electron_mass_mₑ": 1.9, "electron_masses_by_direction_mₑ": {"along c": 1.3, "along b": 1.5, "along a": 6.2}, "electron_density_of_states_mass_mₑ": 2.4, "effective_density_of_conduction_states_at_300_K_per_cm3": 9.4e+19, "conduction_bottom_at": "zone-boundary point k = (0, 1, 0)", "distance_to_the_next_conduction_band_eV": 1.14, "hole_mass_mₑ": 2.8, "hole_masses_by_direction_mₑ": {"along a": 1.3, "along b": 5.7, "along c": 6.6}, "hole_density_of_states_mass_mₑ": 4.2, "effective_density_of_valence_states_at_300_K_per_cm3": 2.2e+20, "valence_top_at": "zone-boundary point k = (0, 1, 0)", "distance_to_the_next_valence_band_eV": 0.09}, "ground_state": {"method": "r²SCAN", "program": "dft", "energy_above_hull_meV_per_atom": 52, "magnetic_order": "none"}, "notes_on_the_results": {"notes": ["The gap of these bands, 0.94 eV, is well under HSE06's with spin–orbit coupling, 2.55, but HSE06 can overstate the gaps of such compounds, so either may be the nearer.", "The remaining notes are on the crystal's structure and ground state.", "At its size, the gap in r²SCAN is typically 20 to 40% too narrow, by our tests, and can be under half the real one."]}, "run_times": {"this_property": ["r²SCAN single point with band energies, 5 runs (8 atoms, 375 k-points): from 11 s (bands at 286 k-points) to 16 s (bands at 320 k-points) on 4 vCPUs, summing to 71 s.", "BoltzTraP2, band interpolation and Boltzmann transport (8 atoms, 4 bands, 654 irreducible k-points): 13 s on 4 vCPUs (AMD EPYC).", "Together these used 5.6 vCPU-minutes."]}}